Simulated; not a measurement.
{"formula": "MgRu2Sb", "space_group": "Fm-3m", "property": "optical response and colour of a metal", "method": {"name": "r²SCAN", "program": "dft", "known_error": "In our tests on 21 metals, its reflectance near 633 nm missed the measured one by 4 percentage points in the median, but by 19 to 28 in copper, TiN and AuAl₂, and in an earlier test by 38 in VN."}, "notes": ["The spectrum is that of independent particles, without local fields or spin–orbit coupling. The free electrons' damping isn't calculated, but taken as 0.1 eV. The transitions between bands are smeared by 0.1 eV, and their lifetimes, which would smooth peaks and dips, are left out.", "A reflectance is a flat surface's at normal incidence, and the colour is that of its mirror reflection in daylight. They and ε are means over polarisations. The film is free-standing and has that mean ε, and the sunlight is AM1.5G. The sphere is far smaller than the wavelength, and a value for a range is a mean over photon energy. The dip is the lowest clear local minimum from 390 to 750 nm, and its place is only rough.", "The lowest plasmon is taken as the first energy at which ε₁ rises through zero with an ε₂ under 2, or under 5 if that zero is sharp. The strongest peak of energy loss can lie far higher."], "structure": {"cell": {"a": 6.251}, "sites": [["Mg", "4a", 0, 0, 0], ["Ru", "8c", 0.25, 0.25, 0.25], ["Sb", "4b", 0.5, 0.5, 0.5]], "relaxed_in": "r²SCAN", "starting_structure": "a calculated one from the Materials Project"}, "values": {"unscreened_plasma_energy_of_free_electrons_eV": 5.73, "lowest_plasmon_eV": 1.36, "interband_onset_eV": null, "width_of_clear_window_above_plasmon_eV": 0.0, "reflectance_percent": {"450 nm": 49, "550 nm": 46, "633 nm": 42, "650 nm": 41}, "permittivity_at_633_nm": {"ε1": 11, "ε2": 13}, "dip_in_reflectance": {"wavelength_nm": 420, "reflectance_percent": 41}, "interband_ε2": {"0.5 eV": 10, "0.75 eV": 3.0, "1 eV": 1.5, "1.25 eV": 1.9, "1.5 eV": 4.1, "2 eV": 13, "3 eV": 14, "5 eV": 6.5}, "colour_CIELAB": {"L*": 73, "a*": -4, "b*": -3, "C*": 5}, "sunlight_absorbed_by_an_opaque_piece_percent": 47, "daylight_through_a_10_nm_film_percent": 26, "absorption_of_a_small_sphere_in_water_um2_per_um3": {"400 to 700 nm": 13, "700 to 1350 nm": 12}, "mean_interband_ε2_from_800_to_2500_nm": 3.1}, "ground_state": {"method": "r²SCAN", "program": "dft", "energy_above_hull_meV_per_atom": 39, "magnetic_order": "none"}, "notes_on_the_results": {"notes": ["With the transitions between bands, the lowest plasmon lies at 1.36 eV, where the mean ε₁ rises through zero and ε₂, with the free electrons' part, is 4.0. With such a loss a zero counts only if its width is under a fifth of its energy, and this one's width is 0.22 eV, which depends on the assumed damping.", "Up to 8 eV, the mean ε₂ of the transitions between bands has local peaks of 20 at 2.5 eV, 12 at 3.8 eV, 10 at 5.6 eV and 9.4 at 7.0 eV. It is already over 1 at 0.3 eV, the lowest energy that is looked at, so no onset is given. It is over 1 at the plasmon, so no clear window, in which it would stay under 1, opens there.", "Between 0.5 and 5 eV, a small sphere of it in water absorbs with its most prominent peak at 4.34 eV, where its cross-section for each volume is 59 μm² per μm³ and ε is −0.02 + 5.7i. The sphere's plasmon needs ε₁ near −3.5 and a small ε₂."]}, "run_times": {"this_property": ["r²SCAN single point with independent-particle optics (4 atoms, 1,024 k-points, 59 bands, k·p interpolation between the k-points): 28 s on 4 vCPUs (Intel Xeon)."]}}